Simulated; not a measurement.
{"formula": "CsRbEu2Sb2", "space_group": "P4mm", "property": "magnetic ground state among collinear orders", "method": {"name": "r²SCAN+rVV10", "program": "dft", "known_error": "On compounds whose moments are Eu's in our tests, it told rightly whether a magnet has a net moment or is an antiferromagnet in 40 of 65, gave a net moment to 25 of the 51 antiferromagnets, and gave moments to all 6 that have no magnetic order. Its competing phases and elements may have used any of our builds. Put on one zero, their energies agreed within 0.13 meV per atom in nine of ten, but about one magnetic run in fifty ended in another state."}, "notes": ["The moments are spins alone, and a site's is that within a sphere whose radius is about 0.4 of its atom's shortest bond.", "A label such as Sb1 counts that element's sites, in the structure's order.", "The values with spin–orbit coupling rest on a further run, with no atom moved and the spins started along c. All the others leave it out.", "r²SCAN can make the volume of a compound of divalent Eu 5% too small.", "r²SCAN puts europium's filled 4f states too high, so the real gap may be much wider than r²SCAN's.", "With spin–orbit coupling a gap in r²SCAN+rVV10 is usually too narrow, so it needn't be nearer the real one than the gap without."], "caution": "Some of these results are doubtful; see the notes after them.", "structure": {"cell": {"a": 5.513, "c": 8.698}, "sites": [["Cs", "1a", 0, 0, 0], ["Rb", "1b", 0.5, 0.5, 0.2641], ["Eu", "2c", 0.5, 0, 0.6326], ["Sb", "1a", 0, 0, 0.434], ["Sb", "1b", 0.5, 0.5, 0.833]], "relaxed_in": "r²SCAN+rVV10", "starting_structure": "a calculated one from the Open Quantum Materials Database"}, "values": {"magnetic_order": "ferromagnetic", "kind_of_order_is_decided_in_this_method": false, "net_moment_μB_per_formula_unit": 14.0, "magnetisation_T": 0.62, "site_moments_μB": {"Eu": 6.92, "Sb1": -0.07, "Sb2": -0.07}, "with_spin_orbit": {"sizes_of_spin_moments_μB": {"Eu": 6.89}, "net_spin_moment_μB_per_formula_unit": 13.96}, "without_it_on_the_same_k_points": {"sizes_of_spin_moments_μB": {"Eu": 6.92}, "net_spin_moment_μB_per_formula_unit": 14.0}, "list_of_orders": [{"order": "parallel spins", "energy_meV_per_magnetic_atom": 0}, {"order": "spins opposed in none of the Eu–Eu pairs at 3.90 Å, none at 5.51 Å and all at 8.70 Å", "energy_meV_per_magnetic_atom": 0.8}, {"order": "spins opposed in half of the Eu–Eu pairs at 3.90 Å, all at 5.51 Å and none at 8.70 Å", "energy_meV_per_magnetic_atom": 4.4}, {"order": "spins opposed in half of the Eu–Eu pairs at 3.90 Å, all at 5.51 Å and all at 8.70 Å", "energy_meV_per_magnetic_atom": 4.5}, {"order": "spins opposed in all of the Eu–Eu pairs at 3.90 Å, none at 5.51 Å and all at 8.70 Å", "energy_meV_per_magnetic_atom": 16.9}]}, "ground_state": {"method": "r²SCAN+rVV10", "program": "dft", "energy_above_hull_meV_per_atom": 19}, "notes_on_the_results": {"notes": ["By their coarse meshes of k-points, the list's energies can be several meV off.", "The magnetic order is undecided, since the lowest states are too close to rank with confidence. One of them has opposed spins and no net moment, and the values are for another.", "This is the lowest state found from nine collinear starts. The list's distances and energies, per Eu, are from rougher runs with fewer k-points, on the structure relaxed from parallel spins. With the full k-points, and relaxed only where that promised a gain, the best other state lies 0.8 meV per Eu higher. The gap depends on the order: in r²SCAN+rVV10 and on the same k-points, another state, with opposed spins and no net moment, has a gap that is 0.09 eV wider. The list leaves out further states, from +4.5 up."]}}